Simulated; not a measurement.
{"formula": "BaHf(BO3)2", "space_group": "R-3c", "property": "point defect", "of": {"defect": "interstitial O"}, "method": {"name": "HSE06 supercell at one k-point, with the atoms held where r²SCAN left them after a search in PBEsol, and corrected for its size", "program": "VASP 6.6.1, with our DFT code for the band gap and the permittivities, and pydefect 0.10.1 for the correction", "known_error": "This sort of defect wasn't checked systematically, but donors' levels deeper than 0.1 eV were 0.3 eV from measured ones on average, and anion vacancies' 0.5 eV."}, "notes": ["Charges from +2 to −2 were calculated, in a supercell of 80 atoms whose images lie 10.3 Å apart. There, at one mean-value k-point, away from Γ, VASP relaxed 15 defect structures with PBEsol, and then, with r²SCAN, the best at each charge that the defect held. A relaxation stops, often at its first step in the second functional, once it is predicted to gain under 4 meV more in the first or 8 meV in the second, and that gain is counted. One that runs out of steps may have up to 50 meV left. The size correction (after Kumagai and Oba) uses a static permittivity of 11.3 to 12.9 by axis.", "Each charge's spin was chosen at a k-point that splits degenerate levels, and in PBEsol unless another came close there, so a higher one may be the true one. Only its likeliest places were calculated, so a lower one may have been missed. Only the nearest neighbours are listed, so longer bonds may be left out.", "The remaining notes are on the crystal's structure and ground state.", "The gap in r²SCAN is typically 20 to 30% too narrow, by our tests."], "caution": "Some of these results are doubtful; see the notes after them.", "values": {"host_band_gap_eV": 6.59, "stable_charges": [1, 0, -2], "transition_levels": [{"charges": "+1/0", "above_valence_band_eV": 0.4, "below_conduction_band_eV": 6.2}, {"charges": "0/-2", "above_valence_band_eV": 2.27, "below_conduction_band_eV": 4.32}]}, "structure": {"cell": {"a": 5.155, "c": 33.952}, "sites": [["Ba", "6a", 0, 0, 0.25], ["Hf", "6b", 0, 0, 0], ["B", "12c", 0, 0, 0.1312], ["O", "36f", 0.0334, 0.4593, 0.2971]], "relaxed_in": "r²SCAN", "starting_structure": "a measured one from the Crystallography Open Database"}, "ground_state": {"method": "r²SCAN", "program": "our DFT code", "energy_above_hull_meV_per_atom": 0, "magnetic_order": "none"}, "notes_on_the_results": {"notes": ["VASP then ran HSE06 on four of the defect's structures and on the perfect cell, with the atoms held. Those are the states that were stable in r²SCAN or might become so, and the hybrid hasn't tested any other charge. The valence-band top is the perfect cell's highest level, moved by r²SCAN's step from its k-point to the true top, and the gap of 6.6 eV is HSE06's by our DFT code. These values leave out spin–orbit coupling, which narrows the ground state's gap by 0.02 eV.", "As the Fermi level rises through the gap, the defect's charge goes from +1 to 0, then −2. (+1/0) lies 0.40 eV above the valence-band top and 6.20 eV below the conduction-band bottom. (0/−2) lies 2.27 eV above the valence-band top and 4.32 eV below the conduction-band bottom. It takes more than one electron at once (negative U), and there the charge −1 lies 0.20 eV higher.", "Counting from the valence-band top, the study from r²SCAN's energies, in the same gap, has (+1/0) at 0.70 eV; (0/−2) at 2.17 eV.", "At a charge of −2, it has 1 B at 1.43 Å and 1 Hf at 2.08 Å. At a charge of 0, it has 1 O at 1.48 Å. At a charge of +1, with one unpaired electron and 79% of the atoms' spin on three O, it has 1 O at 1.43 Å.", "At a charge of +1, HSE06 leaves a force of 1.0 eV/Å, net of any in the perfect cell, on an atom, so that state might gain up to some tenths of an eV by relaxing.", "In the study in r²SCAN, the last hole at a charge of +1 is bound hardly more deeply, if at all, than one that traps itself in the perfect crystal, which gains 0.73 eV with its self-interaction avoided. So it may belong or pass to the host, and that charge may not be stable. HSE06 often makes so wide a gap too narrow, by a few tenths of an eV or, in the widest, by over 2 eV, so levels may lie further from one edge or both than is given, and one just inside the true gap may be missed.", "The remaining notes are on the crystal's structure and ground state.", "The crystal's relaxation began in space group R3c with 20 atoms in the primitive cell, and ended within 0.03 Å of the higher symmetry of space group R-3c."]}, "run_times": {"this_property": ["Our DFT code, r²SCAN single point, 2 runs (20 atoms): 16 s (49 k-points) and 29 s (196 k-points) on 4 vCPUs (Intel Xeon).", "Our DFT code, HSE06 single point with band energies (20 atoms, 25 k-points, bands at 1 k-point): 49 s on 16 vCPUs (AMD EPYC).", "Our DFT code, r²SCAN single point with band energies (20 atoms, 100 k-points, bands at 4 k-points): 16 s on 4 vCPUs (AMD EPYC).", "Our DFT code, r²SCAN DFPT Γ-point phonons, permittivity and Born charges with their ground state (20 atoms, 49 k-points, further k-points of its own for the field's response): 3.3 min on 4 vCPUs (Intel Xeon 6975P-C).", "pydefect, finite-size charge corrections, 16 runs: 2 to 3 s each on 4 vCPUs (AMD EPYC), summing to 33 s.", "Its runs, timed or not, include those on the perfect crystal, and the semilocal search for the defect's structures."]}}